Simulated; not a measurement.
{"material": "amorphous MgO on 3C-SiC", "family": "amorphous insulators on silicon, germanium and other cubic channels", "design": {"channel": "3C-SiC", "host": "Mg", "guest": null, "share": 0.4, "nitrogen": 0}, "what": "band alignment of amorphous MgO and 3C-SiC(001), as the mean of 10 stacks", "method": "A stack is periodic, with two abrupt interfaces on 3C-SiC(001), and has no native oxide, interlayer, hydrogen or fixed charge. Both of the channel's faces end in Si. The insulator has just enough extra anions to take the electrons of the faces' cut bonds. The insulator was melted and quenched between the faces by the learned potential PET-MAD, with every mass set to 25 u, under restraints that keep the channel whole, its back bonds free of anions, the anions apart and the film unpolarised. Then r²SCAN relaxed it for up to about eight steps at one k-point, with the channel's inner planes held, and lined up the two sides by the potentials at their atoms. The insulator's edges are medians over 6 cells of the glass alone, which PET-MAD quenched and r²SCAN relaxed. They are from PBE0 with 1/ε∞ of exact exchange, in one snapshot of PET-MAD's zero-point and 300 K vibrations. The channel's edges are HSE06's at r²SCAN's lattice, with the valence edge raised as spin–orbit coupling raises r²SCAN's. The code is our DFT code, but for the channel's lattice and spin–orbit shift and the glass's ε∞, which are VASP's. The optical permittivity is from r²SCAN in VASP.", "check_against_measurements": {"summary": "This method failed its check, against internal photoemission from one group on 12 channels and photoemission from seven groups on silicon. Between channels, a change in the insulator's conduction edge over the channel's valence edge was 0.68 eV off (root mean square), where 0.5 was allowed and predicting no change gives 0.70. A change of insulator was 0.69 eV off for electrons, against 0.64, and 0.87 for holes, against 0.92. Without silica, both were about twice as far off as predicting no change. Against internal photoemission, the conduction edges of insulators other than silica lay 0.5 eV too low on silicon, on average, and 0.5 eV too high on germanium. Barriers for holes were 0.7 eV too high on average, and Al₂O₃'s and HfO₂'s on silicon 0.9 to 2.3 eV too high. Nine of the alloy channels weren't compared, SiGe among them. The channel's gap, which the barrier for electrons subtracts, is unchecked, as are the density, the permittivity and the bonds.", "properties": {}}, "caveats": ["The potential feels no long-range field, and it sets where the ions near the interface end up, and so the interface's dipole. Melting eight pairs again in r²SCAN moved their mean barriers by up to 0.7 eV, and the standard errors leave that out.", "A stack has a gap if r²SCAN gives it over 0.3 eV at its one k-point. The others are averaged in, and the mean is unsound if they are the majority.", "By our own rule, a cell is partly crystallised if its cations' strongest Bragg peak is over half a perfect crystal's. Glassy ones have 0.15 to 0.4 of it, and some lie between.", "The hybrid's gaps of these glasses can miss those of real films by about 2 eV either way. Silica's is 9.9 eV against a measured 8.9 (Afanas'ev and Stesmans, 2000)."], "percent_of_stacks_with_a_gap": 100.0, "channel_gap_ev": 2.221, "values": {"electron_barrier_ev": 2.566, "hole_barrier_ev": 0.873, "insulator_gap_ev": 5.66, "density_g_cm3": 2.906, "optical_permittivity": 2.899}, "standard_errors_of_sampling": {"electron_barrier_ev": 0.162, "hole_barrier_ev": 0.157, "insulator_gap_ev": 0.04, "density_g_cm3": 0.02, "optical_permittivity": 0.012}, "standard_deviation_between_stacks_ev": 0.481, "with_the_glass_edges_from": {"r2scan": {"electron_barrier_ev": 1.967, "hole_barrier_ev": -0.813}, "hse06": {"electron_barrier_ev": 2.094, "hole_barrier_ev": -0.001}, "dielectric_dependent_pbe0_at_rest": {"electron_barrier_ev": 2.685, "hole_barrier_ev": 1.04}}, "partly_crystallised_but_counted_with_the_rest": {"stacks": "1 of 10", "cells_of_the_glass": "0 of 6"}, "definitions": "The barrier for holes is the channel's valence edge less the insulator's, and that for electrons is the insulator's conduction edge less the channel's. By our own rule, the glass's valence edge passes over one filled level for every 20 anions, which in oxides usually puts it 0.2 to 0.7 eV under the highest, and with nitrogen can put it further. Its conduction edge passes over up to as many empty levels that are spread over fewer than ten atoms.", "run_times": ["r²SCAN and HSE06 on the channel's crystal in our DFT code (8 atoms): 9 s on 16 vCPUs (AMD EPYC).", "melt, quench and vibrations of the glass with PET-MAD, 6 runs (132 atoms): 2,167 to 2,276 s each on 4 vCPUs (AMD EPYC).", "r²SCAN relaxation of the glass in our DFT code, 6 runs (132 atoms): 111 to 925 s each on 16 vCPUs (AMD EPYC, Intel Xeon).", "levels of the glass in our DFT code, once with HSE06 and twice with dielectric-dependent PBE0, 6 runs (132 atoms): 323 to 548 s each on 16 vCPUs (AMD EPYC).", "melt and quench of the insulator on the channel with PET-MAD, 10 runs (254 atoms): 900 to 1,434 s each on 16 vCPUs (AMD EPYC, Intel Xeon).", "r²SCAN relaxation of the stack in our DFT code, 10 runs (254 atoms): 75 to 150 s each on 16 vCPUs (AMD EPYC, Intel Xeon)."]}